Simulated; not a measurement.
{"formula": "La4FeSb2S10", "space_group": "Pbcm", "property": "relaxed structure and ground state", "method": {"name": "PBE", "program": "dft", "in_general": "The crystal is relaxed with density functional theory in a plane-wave PAW code, using PBE, a GGA functional, with spin. DFT starts from a learned potential's guess (PET-MAD or PET-OMat) where that lies near the starting structure, and from the starting structure too where the guess goes far. A few collinear magnetic orders are tried wherever a moment survives, and the relaxation keeps the starting symmetry unless such an order lowers it. All this is at 0 K, for perfectly ordered crystals, without zero-point energy, spin–orbit coupling, a Hubbard U or long-range dispersion forces.", "caveats": ["The ground state's runs didn't search the filling of the open d or f shell, so a state of lower energy, perhaps with a gap, may have been missed."]}, "values": {"volume_Å3_per_atom": 22.64, "density_g_per_cm3": 5.07, "formation_energy_eV_per_atom": -1.408, "band_gap_eV": 0.08, "least_direct_gap_eV": 0.08, "magnetic_order": "ferromagnetic", "net_spin_moment_μB_per_formula_unit": 4.0, "largest_atomic_spin_moment_μB": 3.01}, "structure": {"cell": {"a": 15.163, "b": 7.661, "c": 13.251}, "sites": [["La", "4c", 0.1232, 0.25, 0], ["La", "4c", 0.6258, 0.25, 0], ["La", "4d", 0.1913, 0.617, 0.25], ["La", "4d", 0.4383, 0.3772, 0.25], ["Fe", "4c", 0.3768, 0.25, 0], ["Sb", "4d", 0.0353, 0.9492, 0.25], ["Sb", "4d", 0.2838, 0.0485, 0.25], ["S", "4d", 0.1251, 0.2378, 0.25], ["S", "4d", 0.3736, 0.7586, 0.25], ["S", "8e", 0.0449, 0.5764, 0.1037], ["S", "8e", 0.2074, 0.5888, 0.6037], ["S", "8e", 0.2923, 0.0802, 0.6018], ["S", "8e", 0.4626, 0.0886, 0.1044]], "relaxed_in": "PBE", "starting_structure": "a measured one from the Crystallography Open Database", "before_relaxation": {"space_group": "Pbcm", "cell": {"a": 15.066, "b": 7.59, "c": 13.341}, "sites": [["La", "4c", 0.1226, 0.25, 0], ["La", "4c", 0.627, 0.25, 0], ["La", "4d", 0.1897, 0.6206, 0.25], ["La", "4d", 0.4372, 0.377, 0.25], ["Fe", "4c", 0.3756, 0.25, 0], ["Sb", "4d", 0.0354, 0.9549, 0.25], ["Sb", "4d", 0.2842, 0.0488, 0.25], ["S", "4d", 0.125, 0.2397, 0.25], ["S", "4d", 0.3734, 0.7597, 0.25], ["S", "8e", 0.0436, 0.5775, 0.1047], ["S", "8e", 0.2082, 0.5843, 0.6052], ["S", "8e", 0.2897, 0.0763, 0.6024], ["S", "8e", 0.4647, 0.0863, 0.1049]]}}, "measured": ["Measured at an unlisted temperature: a = 15.066 Å, b = 7.590 Å and c = 13.341 Å (Zhao et al., Inorganic Chemistry, 2009; COD 4303798). The relaxed volume is 0.9% larger. In the measured cell, the relaxed fractional coordinates put every atom within 0.05 Å of its measured place."], "notes_on_the_results": {"notes": ["Relaxed La₄FeSb₂S₁₀: space group Pbcm, 68 atoms in the primitive cell, 22.64 Å³ per atom, 5.07 g/cm³", "Neighbours: La1 and La2 have 10 S at 3.09 to 3.31 Å. La3 and La4 have 8 S at 2.91 to 3.08 Å and 1 Sb at 3.44 to 3.47 Å. Fe has 4 S at 2.27 Å [FeS₄ tetrahedron, angles 106 to 112°]. Sb1 has 8 S (3 at 2.49 to 2.60 and 5 at 2.92 to 3.46 Å) and 1 La at 3.47 Å. Sb2 has 4 S (2 at 2.49, 1 at 2.61 and 1 at 2.81 Å) and 1 La at 3.44 Å [SbS₄, all to one side, with angles of 80, 83, 102 and 153°; 2 more S at 3.34 Å]. S1 has 3 Sb (1 at 2.60, 1 at 2.81 and 1 at 2.92 Å) and 3 La (1 at 3.07 and 2 at 3.31 Å). S2 has 1 Sb at 2.61 Å and 5 La at 2.97 to 3.31 Å. S3 has 1 Sb at 2.49 Å and 3 La (1 at 2.96, 1 at 3.09 and 1 at 3.19 Å). S4 has 2 Sb at 2.49 and 3.26 Å and 3 La (1 at 2.98, 1 at 3.13 and 1 at 3.20 Å). S5 and S6 have 1 Fe at 2.27 Å and 4 La at 2.91 to 3.23 Å. The shortest La–Fe distance is 3.58 Å, Sb–Sb 3.84 Å and Fe–Sb 3.92 Å.", "Formation energy: −1.408 eV per atom, from double hcp La (space group P6_3/mmc), ferromagnetic bcc Fe (space group Im-3m), rhombohedral Sb (space group R-3m) and orthorhombic S₈ (space group Fddd).", "Magnetism: undecided, since the lowest states are too close to rank with confidence. One has opposed spins and no net moment, and the results here are for another, which is ferromagnetic, with a net moment of 4.00 μB per formula unit (μ₀M = 0.121 T). The moments within atomic spheres, whose radii are about 0.4 of each atom's shortest bond and so grow with it, are Fe 3.01, S2 0.03, S5 0.08, S6 0.09 μB.", "This is the lowest state found from 16 collinear starts. On the structure relaxed from parallel spins, rougher runs with fewer k-points give the states these energies in meV per Fe, by the share of Fe–Fe pairs that are opposed: parallel, 0; none at 5.35 Å, none at 6.63 Å and all at 12.05 Å, +0.3; all at 5.35 Å, none at 6.63 Å and none at 12.05 Å, +1.1; all at 5.35 Å, none at 6.63 Å and all at 12.05 Å, +1.3. With the full k-points, and relaxed only where that promised a gain, the best other state lies 0.2 meV per Fe higher. The list leaves out further states, from +1.7 up.", "Band gap (PBE): 0.08 eV, direct, at a point near k = (0, 0.33, 0). Both edges belong to the minority spin. The conduction bands are as low at the zone-boundary point k = (0, 0.5, 0), to within 0.01 eV. Here k is in the reciprocal axes of the conventional cell."]}, "run_times": {"this_calculation": ["The learned potential PET-OMat, first guess at the structure, which DFT may not use (68 atoms): 11 s on 4 vCPUs (AMD EPYC).", "PBE single point, 19 runs: from 16 s (68 atoms, 24 k-points, light settings) to 3.4 min (68 atoms, 32 k-points, spin-polarised, light settings) on 16 vCPUs, summing to 32 min.", "PBE single point (136 atoms, 30 k-points, spin-polarised): 8.8 min on 32 vCPUs (Intel Xeon).", "PBE relaxation (68 atoms, 45 k-points, spin-polarised, 7 steps): 2.1 min on 16 vCPUs (AMD EPYC).", "PBE single point with band energies, 2 runs (68 atoms, 60 k-points, spin-polarised): 80 s (bands at 12 k-points) and 5.0 min (bands at 55 k-points) on 16 vCPUs (AMD EPYC).", "Together these used 15 vCPU-hours."]}}